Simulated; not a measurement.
{"formula": "Rh3IrPt2", "space_group": "P4/mmm", "property": "Bader charges", "method": {"name": "r²SCAN, with Bader's analysis of the density", "program": "our DFT code", "known_error": "In our tests on over 100 crystals, our DFT code's and VASP's mean charges of an element differed by 0.01 e in the median, and by about 0.3 e at most, in perchlorates, where our DFT code's match a calculation with all the electrons."}, "notes": ["Sites are numbered by element in the order of the structure's list, and are given only where an element's atoms differ by 0.05 e or more.", "A Bader charge is not an oxidation state: in a salt it's usually smaller, and in an alloy it also counts how the atoms share the space.", "Our own script averages the atoms' charges, and gives any maximum of the density on a bond between two like atoms of a non-metal or metalloid to those atoms.", "Electrons between the atoms, as in an electride, count as an atom's unless the density has a maximum there.", "The values leave out spin–orbit coupling.", "The remaining notes are on the crystal's structure and ground state.", "The magnetic orders were compared without spin–orbit coupling, which is strong on Rh, and can change which is lowest.", "r²SCAN can give a metal moments that are too large, or that the real one lacks, and can choose the wrong order."], "caution": "The crystal's structure or ground state is in some doubt; see the notes after the results.", "values": {"mean_charges_e": {"Rh": 0.16, "Ir": -0.05, "Pt": -0.22}, "charges_of_unlike_sites_e": {"Rh1": 0.21, "Rh2": 0.14}, "mean_basin_volumes_Å3": {"Rh": 13.3, "Ir": 14.7, "Pt": 15.7}}, "structure": {"cell": {"a": 2.719, "c": 11.647}, "sites": [["Rh", "1a", 0, 0, 0], ["Rh", "2g", 0, 0, 0.3404], ["Ir", "1d", 0.5, 0.5, 0.5], ["Pt", "2h", 0.5, 0.5, 0.1686]], "relaxed_in": "r²SCAN", "starting_structure": "a calculated one from the Alexandria database"}, "ground_state": {"method": "r²SCAN", "program": "our DFT code", "energy_above_hull_meV_per_atom": 7, "magnetic_order": "antiferromagnetic", "kind_of_order_is_decided_in_this_method": false}, "notes_on_the_results": {"notes": ["The remaining notes are on the crystal's structure and ground state.", "The magnetic order is undecided, since the lowest states are too close to rank with confidence."]}, "run_times": {"this_property": ["Our DFT code, r²SCAN single point with Bader charges (12 atoms, 648 k-points, spin-polarised): 36 s on 16 vCPUs (AMD EPYC)."]}}